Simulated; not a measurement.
{"formula": "AgGaTe2", "space_group": "I-42d", "property": "point defect", "of": {"defect": "Si on Ga's site"}, "method": {"name": "HSE06 supercell at one k-point, with the atoms relaxed from where r²SCAN+rVV10 left them after a search in PBEsol, and corrected for its size, with r²SCAN+rVV10's changes of energy in a larger supercell of 96 atoms", "program": "VASP 6.6.1, with our DFT code for the band gap and the permittivities, and pydefect 0.10.1 for the correction", "known_error": "Twenty donors' levels were 0.13 eV from measured ones on average, but the eight deeper than 0.1 eV were 0.3 off and the worst 1.2; those tests had no larger supercell and no relaxation in the hybrid."}, "notes": ["Charges from +1 to −1 were calculated, in a supercell of 48 atoms whose images lie 11.7 Å apart. There, at one mean-value k-point, away from Γ, VASP relaxed twelve defect structures with PBEsol, and then, with r²SCAN+rVV10, the best at each charge that the defect held. A relaxation stops, often at its first step in the second functional, once it is predicted to gain under 4 meV more in the first or 8 meV in the second, and that gain is counted. One that runs out of steps may have up to 50 meV left. The size correction (after Kumagai and Oba) uses a static permittivity of 11.9 to 12.3 by axis.", "Only the nearest neighbours are listed, so longer bonds may be left out.", "The remaining notes are on the crystal's structure and ground state.", "r²SCAN+rVV10 puts Cu's and Ag's filled d levels too high, so such a compound's gap is typically 0.6 to 1.1 eV too narrow, and can close.", "With spin–orbit coupling a gap in r²SCAN+rVV10 is usually too narrow, so it needn't be nearer the real one than the gap without."], "caution": "Some of these results are doubtful; see the notes after them.", "structure": {"cell": {"a": 6.327, "c": 12.049}, "sites": [["Ag", "4a", 0, 0, 0], ["Ga", "4b", 0, 0, 0.5], ["Te", "8d", 0.2685, 0.25, 0.125]], "relaxed_in": "r²SCAN+rVV10", "starting_structure": "a measured one from the Crystallography Open Database"}, "values": {"host_band_gap_eV": 1.27, "stable_charges": [1, 0, -1], "transition_levels": [{"charges": "+1/0", "above_valence_band_eV": 1.27, "below_conduction_band_eV": 0.0, "kind": "shallow donor"}, {"charges": "0/-1", "above_valence_band_eV": 1.27, "below_conduction_band_eV": 0.0}]}, "ground_state": {"method": "r²SCAN+rVV10", "program": "our DFT code", "energy_above_hull_meV_per_atom": 0, "magnetic_order": "none"}, "notes_on_the_results": {"notes": ["VASP then relaxed the perfect cell and three of the defect's structures in HSE06, on the same lattice but without dispersion forces. The perfect cell's atoms moved by up to 0.02 Å, which gained 0.02 eV, and the defect's structures were given the same moves beforehand. The valence-band top is the perfect cell's highest level, moved by r²SCAN's step from its k-point to the true top. The gap of 1.27 eV is HSE06's by our DFT code on r²SCAN's structure, plus the 0.03 eV by which relaxing widened it at the cell's k-point. These values leave out spin–orbit coupling, which narrows the ground state's gap by 0.18 eV.", "With r²SCAN+rVV10, VASP also relaxed the states that are stable or nearly so in a larger supercell, of 96 atoms whose images lie 14.7 Å apart, and corrected them likewise. That changed their energies by +0.01 eV at +1, −0.01 eV at 0 and +0.06 eV at −1. HSE06 wasn't run in that cell, and its energies at those charges are given the same changes.", "As the Fermi level rises through the gap, the defect's charge goes from +1 to 0, then −1. (+1/0) is shallow: no deeper state of its electron was found, and a hydrogen-like model with a calculated band mass of 0.1 free-electron masses binds it by under 0.01 eV. (0/−1) lies 1.27 eV above the valence-band top and 0.00 eV below the conduction-band bottom.", "Counting from the valence-band top, the study from r²SCAN+rVV10's energies, in HSE06's gap of 1.24 eV on r²SCAN's structure, has (+1/−1) at 1.12 eV.", "At a charge of +1, it has 4 Te at 2.54 Å, where Ga had 4 Te at 2.62 Å. At a charge of −1, it has 3 Te at 2.66 Å and 2 Ag at 2.73 to 3.12 Å, where Ga had 4 Te at 2.62 Å (of which 1 Te is now 4.23 Å away), and lies 1.9 Å off the site.", "The defect's own relaxation in HSE06 gained 0.01 eV at +1, 0.00 eV at 0 and 0.02 eV at −1.", "A shallow level's depth isn't the hybrid's own, since the model takes its mass and permittivity from the study in r²SCAN. The level (0/−1) lies so near the conduction-band bottom that the charge −1 may not be stable.", "The remaining notes are on the crystal's structure and ground state.", "Learned potentials relaxed some other structures of this formula and put them higher, and DFT didn't calculate them, so one may still be lower."]}, "run_times": {"this_property": ["Our DFT code, r²SCAN single point, 2 runs (8 atoms): 6 s (36 k-points) and 11 s (147 k-points) on 4 vCPUs (AMD EPYC).", "Our DFT code, r²SCAN single point with band energies, 3 runs (8 atoms): from 11 s (5×5×5 k-mesh, bands at 3 k-points) to 21 s (5×5×5 k-mesh, bands at 61 k-points) on 4 vCPUs, summing to 43 s.", "Our DFT code, HSE06 single point with band energies (8 atoms, 75 k-points, bands at 1 k-point): 46 s on 16 vCPUs (Intel Xeon 6975P-C).", "Our DFT code, HSE06 single point (8 atoms, 75 k-points): 53 s on 16 vCPUs (Intel Xeon).", "Our DFT code, r²SCAN DFPT Γ-point phonons, permittivity and Born charges with their ground state (8 atoms, 147 k-points, further k-points of its own for the field's response): 2.3 min on 16 vCPUs (AMD EPYC).", "pydefect, finite-size charge corrections, 16 runs: 2 to 4 s each on 4 vCPUs, summing to 40 s.", "Its runs, timed or not, include those on the perfect crystal, and the semilocal search for the defect's structures."]}}